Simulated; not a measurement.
{"formula": "Mg2V2O7", "space_group": "P-1", "property": "point defect", "of": {"defect": "interstitial H"}, "method": {"name": "HSE06 supercell at one k-point, with the atoms relaxed from where r²SCAN left them after a search in PBEsol, and corrected for its size, with r²SCAN's changes of energy in a larger supercell of 176 atoms", "program": "VASP 6.6.1, with our DFT code for the band gap and the permittivities, and pydefect 0.10.1 for the correction", "known_error": "This sort of defect wasn't checked systematically, but donors' levels deeper than 0.1 eV were 0.3 eV from measured ones on average, and anion vacancies' 0.5 eV; those tests had no larger supercell and no relaxation in the hybrid."}, "notes": ["Charges from +1 to −1 were calculated, in a supercell of 88 atoms whose images lie 10.5 Å apart. There, at one mean-value k-point, away from Γ, VASP relaxed 36 defect structures with PBEsol, and then, with r²SCAN, the best at each charge that the defect held. A relaxation stops, often at its first step in the second functional, once it is predicted to gain under 4 meV more in the first or 8 meV in the second, and that gain is counted. One that runs out of steps may have up to 50 meV left. The size correction (after Kumagai and Oba) uses a static permittivity of 7.6 to 18.7 by axis.", "Each charge's spin was chosen at a k-point that splits degenerate levels, and in PBEsol unless another came close there, so a higher one may be the true one. Only its likeliest places were calculated, so a lower one may have been missed. Only the nearest neighbours are listed, so longer bonds may be left out.", "The remaining notes are on the crystal's structure and ground state.", "A real form can lie above another if it is made at high pressure or temperature. DFT can also misrank two forms, as r²SCAN puts rutile above anatase, and hcp Co above bcc.", "In our tests on thirteen oxides of pentavalent V, the gap in r²SCAN was from 13% narrower than the measured one to 30% wider, and more often wider."], "caution": "Some of these results are doubtful; see the notes after them.", "structure": {"cell": {"a": 4.93, "b": 5.407, "c": 10.593, "alpha": 101.01, "beta": 102.38, "gamma": 98.56}, "sites": [["Mg", "2i", 0.012, 0.2896, 0.084], ["Mg", "2i", 0.0738, 0.2869, 0.5832], ["V", "2i", 0.3575, 0.2905, 0.8634], ["V", "2i", 0.4621, 0.1524, 0.3598], ["O", "2i", 0.1325, 0.4599, 0.7863], ["O", "2i", 0.1925, 0.0784, 0.933], ["O", "2i", 0.2095, 0.0543, 0.4379], ["O", "2i", 0.2642, 0.6147, 0.5402], ["O", "2i", 0.2929, 0.5813, 0.0449], ["O", "2i", 0.317, 0.2636, 0.2345], ["O", "2i", 0.3981, 0.1193, 0.7096]], "relaxed_in": "r²SCAN", "starting_structure": "a measured one from the Crystallography Open Database"}, "values": {"host_band_gap_eV": 4.47, "stable_charges": [1, 0, -1], "transition_levels": [{"charges": "+1/0", "above_valence_band_eV": 2.55, "below_conduction_band_eV": 1.92}, {"charges": "0/-1", "above_valence_band_eV": 3.28, "below_conduction_band_eV": 1.19}], "capture_of_a_carrier": {"charge_before": 0, "captures": "hole", "zero_phonon_line_eV": 2.55, "relaxation_energy_eV": 1.22, "mean_phonon_energy_meV": 82, "huang_rhys_factor": 14.9, "classical_barrier_to_nonradiative_capture_eV": 0.36, "emission_peak_if_radiative_eV": 1.33, "emission_width_at_300_K_eV": 0.78}}, "ground_state": {"method": "r²SCAN", "program": "our DFT code", "energy_above_hull_meV_per_atom": 9, "magnetic_order": "none"}, "notes_on_the_results": {"notes": ["VASP then relaxed the perfect cell and three of the defect's structures in HSE06, on the same lattice. The perfect cell's atoms moved by up to 0.03 Å, which gained 0.28 eV, and the defect's structures were given the same moves beforehand. The valence-band top is the perfect cell's highest level, moved by r²SCAN's step from its k-point to the true top. The gap of 4.47 eV is HSE06's by our DFT code on r²SCAN's structure, plus the 0.15 eV by which relaxing widened it at the cell's k-point.", "With r²SCAN, VASP also relaxed the states that are stable or nearly so in a larger supercell, of 176 atoms whose images lie 13.2 Å apart, and corrected them likewise. That changed their energies by 0.00 eV at +1, −0.01 eV at 0 and −0.04 eV at −1. HSE06 wasn't run in that cell, and its energies at those charges are given the same changes.", "As the Fermi level rises through the gap, the defect's charge goes from +1 to 0, then −1. (+1/0) lies 2.55 eV above the valence-band top and 1.92 eV below the conduction-band bottom. (0/−1) lies 3.28 eV above the valence-band top and 1.19 eV below the conduction-band bottom.", "Counting from the valence-band top, the study from r²SCAN's energies, in HSE06's gap of 4.32 eV on r²SCAN's structure, has (+1/0) at 2.88 eV; (0/−1) at 3.61 eV. Not all of that study's levels are settled.", "At a charge of +1, it has 1 O at 0.99 Å. At a charge of 0, with one unpaired electron and 91% of the atoms' spin on one V, it has 1 O at 0.99 Å. At a charge of −1, with two unpaired electrons and 89% of the atoms' spin on two V, it has 1 O at 0.99 Å.", "The defect's own relaxation in HSE06 gained 0.03 eV at +1, 0.03 eV at 0 and 0.41 eV at −1.", "From H₂ gas at 1000 K and 1 bar, whatever else that would form, H⁺ costs −2.60 eV with the Fermi level at the valence-band top.", "At a charge of 0 the defect can capture a hole from the valence-band top, which frees 2.55 eV. The atoms then move, by 2.8 amu^½ Å in mass-weighted distance, and give 1.22 eV to phonons, so the emission peaks at 1.33 eV. Of that relaxation, 0.33 eV is the correction for the cell's size, mostly for the ions' polarisation beyond it. The motion and its forces are only those within the cell. By the forces that set off that motion, the phonons' mean energy is 82 meV, and so the Huang–Rhys factor is 15. That makes the band 0.75 eV wide at half its height in the cold, and 0.78 eV at 300 K. The two states' parabolas cross 0.36 eV up, which is the classical barrier to capture without light. Any error in HSE06's gap passes into these energies. Stiff modes rule the phonons' mean energy, so the Huang–Rhys factor is a lower bound. In our one test, HSE06 put the emission of C in GaN 0.6 eV too low.", "In the study in r²SCAN, the last electron at a charge of −1 is bound hardly more deeply, if at all, than one that traps itself in the perfect crystal, which gains 0.83 eV with its self-interaction avoided. So it may belong or pass to the host, and that charge may not be stable. In such a compound of V, HSE06's gap may be too wide as well as too narrow, and the levels' depths err with it.", "The remaining notes are on the crystal's structure and ground state.", "The crystal lies 9 meV per atom above another structure of this formula, a measured one (COD 9009746) in space group P2_1/c."]}, "run_times": {"this_property": ["Our DFT code, r²SCAN single point (22 atoms, 40 k-points): 23 s on 4 vCPUs (Intel Xeon).", "Our DFT code, HSE06 single point with band energies (22 atoms, 24 k-points, bands at 5 k-points): 97 s on 16 vCPUs (AMD EPYC).", "Our DFT code, r²SCAN single point with band energies (22 atoms, 84 k-points, bands at 4 k-points): 7 s on 16 vCPUs (AMD EPYC).", "Our DFT code, r²SCAN DFPT Γ-point phonons, permittivity and Born charges with their ground state (22 atoms, 40 k-points, further k-points of its own for the field's response): 5 s on one H100 GPU.", "pydefect, finite-size charge corrections, 43 runs: 2 to 4 s each on 4 vCPUs (AMD EPYC), summing to 1.7 min.", "Its runs, timed or not, include those on the perfect crystal, and the semilocal search for the defect's structures."]}}